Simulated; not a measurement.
{"formula": "TeSO5", "space_group": "P-1", "property": "spin–orbit splittings at the band edges", "method": {"name": "r²SCAN with spin–orbit coupling", "program": "dft", "known_error": "In our tests on 11 semiconductors with no atom heavier than tellurium, r²SCAN's split-off energies were typically 5% under the measured ones (in Carrier and Wei, arXiv:cond-mat/0403409), while its gaps are usually too narrow, and its spin splittings have had only one test against measurement (Sakano et al., arXiv:1205.3005)."}, "notes": ["The bands, and so the gap, were made self-consistent with spin–orbit coupling, with no atom moved.", "The crystal has an inversion, which with time reversal keeps every level twofold, so no band's spins are split.", "Coordinates of k are in the reciprocal axes of the conventional cell.", "The remaining notes are on the crystal's structure and ground state.", "The gap in r²SCAN+rVV10 is typically 20 to 30% too narrow, by our tests.", "With spin–orbit coupling a gap in r²SCAN+rVV10 is usually too narrow, so it needn't be nearer the real one than the gap without."], "caution": "The crystal's structure or ground state is in some doubt; see the notes after the results.", "values": {"r²SCAN_gap_without_the_coupling_eV": 3.99, "r²SCAN_gap_with_the_coupling_eV": 3.78, "valence_top_at": "zone-boundary point k = (0.5, 0, 0.5)", "conduction_bottom_at": "near k = (0.15, 0.19, −0.17)", "valence_spin_splitting_meV": 0, "valence_spin_splitting_coefficient_α_eV_Å": 0, "conduction_spin_splitting_meV": 0, "conduction_spin_splitting_coefficient_α_eV_Å": 0}, "structure": {"cell": {"a": 8.175, "b": 8.328, "c": 11.792, "alpha": 82.3, "beta": 71.02, "gamma": 81.26}, "sites": [["Te", "2i", 0.0516, 0.2233, 0.2242], ["Te", "2i", 0.0714, 0.8195, 0.1577], ["Te", "2i", 0.4039, 0.2533, 0.3458], ["Te", "2i", 0.4321, 0.6904, 0.2626], ["S", "2i", 0.1869, 0.3448, 0.601], ["S", "2i", 0.2234, 0.8304, 0.5237], ["S", "2i", 0.2468, 0.388, 0.9565], ["S", "2i", 0.3087, 0.8962, 0.8799], ["O", "2i", 0.0293, 0.8614, 0.5887], ["O", "2i", 0.0819, 0.4856, 0.6545], ["O", "2i", 0.1108, 0.1892, 0.6717], ["O", "2i", 0.1246, 0.9221, 0.8781], ["O", "2i", 0.1403, -0.0041, 0.2154], ["O", "2i", 0.1725, 0.3394, 0.4757], ["O", "2i", 0.1711, 0.5264, 0.0252], ["O", "2i", 0.1991, 0.2313, 0.0376], ["O", "2i", 0.2009, 0.3832, 0.8478], ["O", "2i", 0.2284, 0.6719, 0.2203], ["O", "2i", 0.2583, 0.2749, 0.2438], ["O", "2i", 0.2417, 0.7012, 0.4413], ["O", "2i", 0.2905, 0.9751, 0.4521], ["O", "2i", 0.304, 0.878, 0.0087], ["O", "2i", 0.3024, 0.769, 0.6184], ["O", "2i", 0.3727, 0.3243, 0.5869], ["O", "2i", 0.3914, 0.7377, 0.8286], ["O", "2i", 0.4085, 0.0259, 0.8118], ["O", "2i", 0.446, 0.3749, 0.917], ["O", "2i", 0.4547, 0.4713, 0.3196]], "relaxed_in": "r²SCAN+rVV10", "starting_structure": "a calculated one from the Materials Project"}, "ground_state": {"method": "r²SCAN+rVV10", "program": "dft", "energy_above_hull_meV_per_atom": 0, "magnetic_order": "none"}, "notes_on_the_results": {"notes": ["Without the coupling, neither edge is a threefold level that lies clear of the other bands, so no split-off energy is given.", "The remaining notes are on the crystal's structure and ground state.", "The ground state's band edges weren't searched for again with spin–orbit coupling, so its gap with that may be too wide."]}, "run_times": {"this_property": ["r²SCAN single point, 2 runs (56 atoms): 15 s (18 k-points) and 34 s (72 k-points) on 16 vCPUs (AMD EPYC).", "r²SCAN single point with band energies, 3 runs (56 atoms, 18 k-points): from 33 s (bands at 45 k-points) to 66 s (bands at 96 k-points) on 16 vCPUs (AMD EPYC), summing to 2.3 min.", "r²SCAN+SOC single point with band energies (56 atoms, 18 k-points, with a search for the band edges over many further k-points): 65 s on 16 vCPUs (AMD EPYC).", "Together these used 67 vCPU-minutes."]}}